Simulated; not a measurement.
{"formula": "LiSr2Be(B2O5)(BO3)", "space_group": "P2_1/c", "property": "band gap", "method": {"name": "HSE06, without phonons or spin–orbit coupling, but for the values that name the coupling", "program": "dft"}, "notes": ["Coordinates of k are in the reciprocal axes of the conventional cell."], "values": {"band_gap_eV": 6.58, "gap_type": "indirect", "valence_top_at": "zone-boundary point k = (0.5, 0.5, 0)", "conduction_bottom_at": "Γ", "least_direct_gap_eV": 6.64, "least_direct_gap_at": "Γ", "band_gap_with_spin_orbit_eV": 6.58}, "structure": {"cell": {"a": 8.596, "b": 6.487, "c": 12.884, "beta": 106.9}, "sites": [["Li", "4e", 0.1256, 0.2291, 0.1709], ["Sr", "4e", 0.1409, 0.7444, 0.5728], ["Sr", "4e", 0.4644, 0.6063, 0.3424], ["Be", "4e", 0.1775, 0.5723, 0.8455], ["B", "4e", 0.0966, 0.5481, 0.294], ["B", "4e", 0.239, 0.2319, 0.4859], ["B", "4e", 0.4384, 0.1502, 0.3811], ["O", "4e", 0.0599, 0.5254, 0.7235], ["O", "4e", 0.1406, 0.0719, 0.4398], ["O", "4e", 0.151, 0.6907, 0.3776], ["O", "4e", 0.1913, 0.0093, 0.731], ["O", "4e", 0.2091, 0.1417, 0.0606], ["O", "4e", 0.3625, 0.5286, 0.8426], ["O", "4e", 0.384, 0.2291, 0.9568], ["O", "4e", 0.4407, 0.7344, 0.1518]], "relaxed_in": "r²SCAN", "starting_structure": "a measured one from the Crystallography Open Database"}, "ground_state": {"method": "r²SCAN", "program": "dft", "energy_above_hull_meV_per_atom": 1, "band_gap_eV": 5.43, "magnetic_order": "none"}, "notes_on_the_results": {"notes": ["Spin–orbit coupling doesn't change the gap in r²SCAN on this structure, and so is taken not to change HSE06's."], "on_the_method": {"known_error": "In our tests on 19 crystals other than halides to which it gave over 6 eV, HSE06 missed the measured gap, mostly an edge of absorption, by 0.65 eV on average, and was usually too narrow."}}, "run_times": {"this_property": ["HSE06 single point with band energies (60 atoms, 8 k-points, bands at 5 k-points): 35 s on 16 vCPUs (AMD EPYC).", "r²SCAN+SOC single point with band energies (60 atoms, 18 k-points, with a search for the band edges over many further k-points): 57 s on 16 vCPUs (AMD EPYC).", "Together these used 25 vCPU-minutes.", "Of these, the runs added for a study of the band edges with spin–orbit coupling (methods run: r²SCAN+SOC) used 15 vCPU-minutes.", "A calculation may also rest on runs that weren't added for it."]}}